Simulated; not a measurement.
{"formula": "C2H8N6NiS2", "space_group": "P2_1/c", "property": "effective masses", "method": {"name": "r²SCAN+rVV10 without spin–orbit coupling or phonons, as the bare bands' conductivity masses, averaged over each edge's carriers at 300 K", "program": "The DFT code and BoltzTraP2 26.3.1"}, "notes": ["A carrier's mass is the harmonic mean over directions.", "The distance to the next band is the least at one k-point, among the states within 0.1 eV of the edge.", "Coordinates of k are in the reciprocal axes of the conventional cell."], "caution": "Some of these results are doubtful; see the notes after them.", "values": {"electron_mass_mₑ": 4.5, "electron_masses_by_direction_mₑ": {"at 10° from [10−1]": 2.9, "at 15° from [101]": 4.8, "along b": 9.5}, "electron_density_of_states_mass_mₑ": 6.2, "effective_density_of_conduction_states_at_300_K_per_cm3": 3.8e+20, "conduction_bottom_at": "near k = (0, 0, 0.43)", "distance_to_the_next_conduction_band_eV": 0.0, "hole_mass_mₑ": 7.7, "hole_masses_by_direction_mₑ": {"along b": 5.0, "at 6° from c": 7.0, "at 6° from the normal to the bc plane": 22}, "hole_density_of_states_mass_mₑ": 14, "effective_density_of_valence_states_at_300_K_per_cm3": 1.3e+21, "valence_top_at": "zone-boundary point k = (0, 0.5, 0.5)", "distance_to_the_next_valence_band_eV": 0.0}, "structure": {"cell": {"a": 9.28, "b": 6.819, "c": 5.881, "beta": 97.11}, "sites": [["Ni", "2a", 0, 0, 0], ["C", "4e", 0.3101, 0.044, 0.1588], ["N", "4e", 0.1616, 0.5826, 0.3558], ["N", "4e", 0.3069, 0.5414, 0.4604], ["N", "4e", 0.4365, 0.1098, 0.2684], ["H", "4e", 0.1546, 0.7319, 0.3285], ["H", "4e", 0.1537, 0.5195, 0.1962], ["H", "4e", 0.4393, 0.1664, 0.4271], ["H", "4e", 0.4679, 0.5807, 0.2974], ["S", "4e", 0.1519, 0.0837, 0.2899]], "relaxed_in": "r²SCAN+rVV10", "starting_structure": "a measured one from the Crystallography Open Database"}, "ground_state": {"method": "r²SCAN+rVV10", "program": "dft", "energy_above_hull_meV_per_atom": 165, "magnetic_order": "none"}, "notes_on_the_results": {"notes": ["Two bands meet at the valence top, to within 5 meV.", "HSE06 puts the valence top at Γ, so the holes' masses may differ from these.", "The gap of these bands, 1.78 eV, is well under HSE06's with spin–orbit coupling, 3.60, so their edges may be other states than the real ones, or have other shapes.", "The remaining notes are on the crystal's structure and ground state.", "Its volume ends 6% smaller than in the measured structure from which it began. The calculation leaves out thermal and zero-point expansion.", "In our tests on crystals of molecules, so narrow a gap in r²SCAN+rVV10 was typically 40 to 50% narrower than HSE06's."], "on_the_method": {"known_error": "We have no test on crystals of molecules or on bands as narrow as its electrons' and holes', whose masses depend strongly on the functional, and whose real carriers often hop as small polarons."}}, "run_times": {"this_property": ["r²SCAN+rVV10 single point with band energies, 6 runs (38 atoms, 24 k-points): from 7 s (bands at 50 k-points) to 25 s (bands at 320 k-points) on 16 vCPUs (AMD EPYC), summing to 98 s.", "BoltzTraP2, band interpolation and Boltzmann transport (38 atoms, 6 bands, 455 irreducible k-points): 4 s on 4 vCPUs (AMD EPYC).", "Together these used 26 vCPU-minutes."]}}